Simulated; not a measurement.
{"formula": "V3Rh2Pt", "space_group": "Imma", "property": "magnetic ground state among collinear orders", "method": {"name": "r²SCAN", "program": "dft", "known_error": "On metals of V to Ni other than oxides and halides in our tests, it told rightly whether a magnet has a net moment or is an antiferromagnet in 82 of 96, made strong magnets' net moments 14% too large on average, and gave moments to 13 of 22 that have no magnetic order. Its competing phases and elements may have used any of our builds. Put on one zero, their energies agreed within 0.13 meV per atom in nine of ten, but about one magnetic run in fifty ended in another state."}, "notes": ["The moments are spins alone, and a site's is that within a sphere whose radius is about 0.4 of its atom's shortest bond.", "A label such as V1 counts that element's sites, in the structure's order.", "The values with spin–orbit coupling rest on a further run, with no atom moved and the spins started along c. All the others leave it out.", "Moments that are too large can reverse the polarisation's sign, as they do in iron.", "In our tests r²SCAN made most magnetic metals' net moments too large, a few by over half. A weak moment can be several times too large, and even a large one may not be real."], "caution": "Some of these results are doubtful; see the notes after them.", "values": {"magnetic_order": "ferrimagnetic", "kind_of_order_is_decided_in_this_method": false, "net_moment_μB_per_formula_unit": 0.31, "magnetisation_T": 0.045, "site_moments_μB": {"V1": 0.61, "V2": [0.76, -1.05], "Rh1": [0.0, -0.04]}, "spin_polarisation_at_fermi_level_percent": -6, "with_spin_orbit": {"sizes_of_spin_moments_μB": {"V": {"from": 0.61, "to": 1.05}}, "net_spin_moment_μB_per_formula_unit": 0.34}, "without_it_on_the_same_k_points": {"sizes_of_spin_moments_μB": {"V": {"from": 0.62, "to": 1.06}}, "net_spin_moment_μB_per_formula_unit": 0.35}, "list_of_orders": [{"order": "the ground state's order (spins opposed in half of the V1–V2 pairs at 2.69 Å, all of the V2–V2 pairs at 2.73 Å and none at 3.61 Å)", "energy_meV_per_magnetic_atom": -17.8}, {"order": "spins opposed in all of the V2–V2 pairs at 2.73 Å and none at 3.61 Å (0.9 μB on only 2/3 of the V)", "energy_meV_per_magnetic_atom": -16.5}, {"order": "spins opposed in all of the V1–V2 pairs at 2.69 Å, none of the V2–V2 pairs at 2.73 Å and none at 3.61 Å", "energy_meV_per_magnetic_atom": -14.9}, {"order": "no moments", "energy_meV_per_magnetic_atom": 0}]}, "structure": {"cell": {"a": 3.853, "b": 7.414, "c": 11.525}, "sites": [["V", "4a", 0, 0, 0], ["V", "8h", 0, 0.0078, 0.335], ["Rh", "4e", 0, 0.25, 0.1657], ["Rh", "4e", 0, 0.25, 0.5013], ["Pt", "4e", 0, 0.25, 0.8333]], "relaxed_in": "r²SCAN", "starting_structure": "a calculated one from the Alexandria database"}, "ground_state": {"method": "r²SCAN", "program": "dft", "energy_above_hull_meV_per_atom": 26}, "notes_on_the_results": {"notes": ["By their coarse meshes of k-points, the list's energies can be several meV off.", "The polarisation is averaged over about 0.1 eV, and is negative since it favours the minority spin.", "The magnetic order is undecided, since the lowest states are too close to rank with confidence. One of them has opposed spins and no net moment, and the values are for another. Spins are opposed in half of the V1–V2 pairs at 2.71 Å and in all of the V2–V2 pairs at 2.75 Å.", "This is the lowest state found from 24 collinear starts. The list's distances and energies, per V, are from rougher runs with fewer k-points, on the structure relaxed from parallel spins. With the two compared states relaxed and with the full k-points, this state lies 19.4 meV per V below the state without moments. The list leaves out further states, from −14.2 up."]}}